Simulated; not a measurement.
{"formula": "Ga5Ge", "space_group": "Cmmm", "property": "orbital make-up of the electronic states", "method": {"name": "r²SCAN, with Löwdin's projections of the states", "program": "our DFT code", "known_error": "In our tests on 61 crystals, our DFT code and VASP agreed within 0.05 eV on a centre and 1 point on a share nine times in ten, but another choice of orbitals often changes a share by 10 to 60% of itself, and typically moves a centre by 0.1 eV, or by 0.3 for an early metal's d and 0.7 for a metal's p."}, "notes": ["Our DFT code projects the states on free atoms' orbitals, made orthogonal by Löwdin's method, and our own script averages over energy, so counts and shares are approximate.", "A shell's centre is the mean energy of the middle 80% of its filled states, over all its element's atoms, and its marks are the means around their 10% and 90% points. Its count includes its share of the bonds, so a formally empty shell has one too.", "Energies are from the Fermi level, and states are counted down to −17 eV. A shell may have gaps between its marks, so its centre is a mean and needn't be a level. Weight in a distant band can pull a mark far out, and the centre too.", "Densities of states are of both spins, and are converged to about 5%, except beside narrow peaks and in dips. Those at the Fermi level are averaged over about 0.1 eV, so beside a steep edge they take in its tail.", "The rest of the states lies in shells that aren't named, such as most elements' outer s, or in no orbital, as between the atoms."], "structure": {"cell": {"a": 4.646, "b": 11.866, "c": 3.939}, "sites": [["Ga", "2a", 0, 0, 0], ["Ga", "4i", 0, 0.3323, 0], ["Ga", "4j", 0, 0.1658, 0.5], ["Ge", "2c", 0.5, 0, 0.5]], "relaxed_in": "r²SCAN", "starting_structure": "a calculated one from the Alexandria database"}, "values": {"filled_shells": {"Ga 4s": {"electrons_per_atom": 1.2, "centre_eV": -5.22, "lower_mark_eV": -10.1, "upper_mark_eV": -1.1}, "Ga 4p": {"electrons_per_atom": 1.8, "centre_eV": -4.6, "lower_mark_eV": -10.0, "upper_mark_eV": -0.8}, "Ge 4s": {"electrons_per_atom": 1.5, "centre_eV": -7.5, "lower_mark_eV": -11.3, "upper_mark_eV": -2.1}, "Ge 4p": {"electrons_per_atom": 2.4, "centre_eV": -3.77, "lower_mark_eV": -8.5, "upper_mark_eV": -0.7}}, "states_at_the_fermi_level_per_eV_per_atom": 0.36, "mean_states_per_eV_per_atom_in_ranges_from_the_fermi_level": {"−1.5 to 0 eV": 0.37, "−0.3 to 0 eV": 0.32, "0 to 0.3 eV": 0.38, "0 to 1.5 eV": 0.39}, "shares_at_the_fermi_level_percent": {"Ga 4p": 53, "Ga 4s": 25, "Ge 4p": 16, "Ge 4s": 3, "the rest": 3}, "states_at_the_fermi_level_per_eV_per_atom_of_its_element": {"Ga 4s": 0.11, "Ga 4p": 0.23, "Ge 4s": 0.072, "Ge 4p": 0.34}}, "ground_state": {"method": "r²SCAN", "program": "our DFT code", "energy_above_hull_meV_per_atom": 202, "magnetic_order": "none"}, "notes_on_the_results": {"notes": ["Within 1.5 eV of the Fermi level the density of states, per eV and atom and averaged over about 0.1 eV, is highest (0.42) at +0.35 eV. Within 1.5 eV of the Fermi level it is lowest (0.31) at −0.20 eV."]}, "run_times": {"this_property": ["Our DFT code, r²SCAN single point with density of states (6 atoms, 576 k-points, 3,825-point k-mesh for the density of states): 14 s on 16 vCPUs (AMD EPYC)."]}}